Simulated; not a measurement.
{"conductor": "NiAl (CsCl type)", "grain_boundary": "asymmetric 52.2° boundary (3 -4 0)/(2 -11 10) (Σ75)", "guest": "H", "series": ["3.25 guests per nm² at the asymmetric 52.2° boundary (3 -4 0)/(2 -11 10) (Σ75) of NiAl (CsCl type)"], "method_of_the_energies": "Plane-wave PAW DFT in our DFT code, at 0 K, without vibrations or spin–orbit coupling. The periodic cell has 318 atoms, and two boundaries about 15 Å apart, which an inversion makes alike. r²SCAN relaxed its atoms (to 0.015 eV/Å, on a coarser mesh, and without the program's test for saddles) and its third vector. The energies are single points on a mesh of 18 k-points in the whole zone, in a single layer along the normal, with a Gaussian smearing of 0.15 eV extrapolated to none, and with the search for lower electronic states on. Those in PBEsol and RPBE are on r²SCAN's structures, scaled evenly to each method's own bulk volume. The plane waves fade out smoothly around 540 eV in r²SCAN, 510 eV in PBEsol and 510 eV in RPBE. The segregation energy is the mean cost of moving a guest to the boundary from the perfect crystal, so a negative one favours the boundary. In the perfect crystal the guest is taken as an added atom, and has the lowest of 1 form that r²SCAN relaxed, in holes that a learned potential proposed. That cell is fixed, and has 144 sites and 84 k-points. Any of the host's formula units that are gained or lost count at the bulk's energy. The clean boundary has the same cutoffs and k-points.", "method_of_the_resistance": "Landauer transmission at zero bias between two semi-infinite perfect crystals, from plane-wave PAW DFT in our DFT code, in r²SCAN, PBEsol and LAK (the meta-GGA of Lebeda, Aschebrock and Kümmel), all on one structure. The junction's potential comes from a slab of 474 atoms, with about 15 Å or more of each crystal, k-points that span 38 Å or more, a Gaussian smearing of 0.1 eV and no search for lower electronic states. Each crystal's potential comes from a bulk run of its own. The plane waves fade out smoothly around 540 eV in r²SCAN, 510 eV in PBEsol and 570 eV in LAK. The conductance per area, G, is averaged over the electrons' energies at 300 K, with the atoms at rest, and is summed over 50 inequivalent k-points in r²SCAN, on a fixed mesh of 12×8. With G₁ and G₂ the perfect crystals' ballistic conductances, the specific resistance is 1/G − (1/G₁ + 1/G₂)/2, a formula that takes the arriving electrons' directions to be randomised. 1 fΩ m² is 10⁻¹⁵ Ω m². The junction is one boundary of the periodic cell, cut midway to the next on each side, and not relaxed again. The program's second, refined self-consistent run was left out.", "structure_found_by": "The clean boundary is the lowest that r²SCAN relaxed after a search on learned potentials. Each of its repeats was given 4 guests. 4 independent searches, and one more from their best, made 7,882 trials on the learned NEP89 and PET-MAD-XS, many with annealing, that varied the guests' places and the host's atoms. The learned PET-MAD ranked the best, and another learned potential annealed the lowest again. r²SCAN relaxed 20 candidates, and this is the lowest that ended soundly, as the relaxation's mesh ranked them. No larger repeat was tried, and the search kept the boundary to a layer about 10 Å thick. The host could rebuild, so the added resistance includes any change of the host's own form, and the segregation energy any gain that the clean boundary's search had missed.", "tests": "For three lone O and C atoms at such boundaries in Ru and Cu, finer meshes at the boundary changed the segregation energy by at most 0.025 eV (2.5%). A finer sum over k-points, with 15 Å of each crystal in place of 11, changed the added resistance by at most 3% of itself. Thicker grains weren't tested with a guest. Without one, grains about 1.7 times as thick changed the resistance by 7% in MoSi2, by 4% in Cu and by under 2% in seven other conductors. On 15 ordered grain boundaries in 11 conductors, 25 Å of each crystal in the slab changed the resistance by at most 0.5%. As a second code, SIESTA with TBtrans repeated 21 of our smaller general boundaries and faults in PBEsol, on the same structures and by the same formula. Of those, 9 had guests, and all were drawn at random. Our DFT code's whole resistance differed from SIESTA's by a median 0.9%, and by at most 19%.", "lab_check": "We found no usable measurement of what a known amount of an impurity adds to a boundary's resistance. On elemental metals' clean boundaries this method missed its lab check, as in earlier studies, since real polycrystals resisted up to several times as much. These energies haven't been compared with measurements.", "geometry": {"chosen": "At random, from the boundaries with unlike planes on the two sides that fit a small periodic cell, are turned by over 15° and lie over 10° from a symmetric one, leaving out those near Σ3 to Σ11. It stands for a general boundary, but isn't a draw from a real film's.", "lower grain": {"plane": "(3 -4 0)", "along_x": "[0 0 -1]"}, "upper grain": {"plane": "(2 -11 10)", "along_x": "[-1 -2 -2]"}, "disorientation_deg": 52.2, "that_smallest_equivalent_rotation's_axis_from_the_boundary's_normal_deg": 90, "sigma": 75, "largest_strain_of_either_grain_in_the_plane_percent": 0.0, "r²SCAN_lattice_constants_A": [2.864, 2.864, 2.864]}, "doubts": ["Some of these results are doubtful; see the notes after them."], "guests_per_nm2": 3.25, "segregation_energy_eV": {"r²SCAN": -0.63, "PBEsol": -0.59, "RPBE": -0.56}, "resistance": {"r²SCAN": {"specific_resistance_fOhm_m2": 0.758, "conductance_per_fOhm_m2": 0.5786, "perfect_crystal's_ballistic_conductance_per_fOhm_m2": {"lower grain": 1.03, "upper grain": 1.04}, "percent_of_channels_reflected": {"lower grain": 43.6, "upper grain": 44.1}, "percent_that_must_reflect_for_want_of_a_channel_at_the_same_wavevector_of_this_cell": {"lower grain": 4.0, "upper grain": 4.0}, "change_in_the_resistance_on_every_other_k_point_percent": 0.6}, "PBEsol": {"specific_resistance_fOhm_m2": 0.721, "conductance_per_fOhm_m2": 0.5922, "perfect_crystal's_ballistic_conductance_per_fOhm_m2": {"lower grain": 1.03, "upper grain": 1.04}, "percent_of_channels_reflected": {"lower grain": 42.5, "upper grain": 42.9}, "percent_that_must_reflect_for_want_of_a_channel_at_the_same_wavevector_of_this_cell": {"lower grain": 3.0, "upper grain": 4.0}, "change_in_the_resistance_on_every_other_k_point_percent": 0.5}, "LAK": {"specific_resistance_fOhm_m2": 0.812, "conductance_per_fOhm_m2": 0.5607, "perfect_crystal's_ballistic_conductance_per_fOhm_m2": {"lower grain": 1.02, "upper grain": 1.04}, "percent_of_channels_reflected": {"lower grain": 45.2, "upper grain": 45.8}, "percent_that_must_reflect_for_want_of_a_channel_at_the_same_wavevector_of_this_cell": {"lower grain": 4.0, "upper grain": 5.0}, "change_in_the_resistance_on_every_other_k_point_percent": 0.9}}, "its_range_across_methods_as_percent_of_their_mean": 11.9, "resistivity_that_one_such_boundary_across_a_line_every_10_nm_would_add_uOhm_cm": {"r²SCAN": 7.58, "PBEsol": 7.21, "LAK": 8.12}, "the_clean_boundary": {"r²SCAN_energy_J_m2": 1.31, "specific_resistance_fOhm_m2": {"r²SCAN": 0.723, "PBEsol": 0.689, "LAK": 0.778}}, "added_resistance": {"fOhm_m2": {"r²SCAN": 0.035, "PBEsol": 0.033, "LAK": 0.034}, "as_percent_of_the_clean": {"r²SCAN": 4.9, "PBEsol": 4.7, "LAK": 4.4}, "agreement": "Every method has the resistance rise.", "fOhm_m2_on_every_other_k_point": {"r²SCAN": 0.037, "PBEsol": 0.034, "LAK": 0.036}}, "the_boundary": {"about": "In r²SCAN, against the perfect crystal with as many atoms. An atom is disturbed if its dozen or so nearest neighbours lie, as a root mean square, over 0.25 Å from their places on either side, where one of the wrong element counts as missing. Those counts, the distances and the holes are of the host's atoms alone. A guest's neighbours reach to 1.25 times its shortest bond to another element, allowing for the atoms' sizes.", "guests": [{"height_over_the_boundary's_plane_A": -0.6, "neighbours_A": [["Ni", 1.56], ["Ni", 1.62]], "Voronoi_volume_A3": 7.0}, {"height_over_the_boundary's_plane_A": 0.0, "neighbours_A": [["Ni", 1.58], ["Ni", 1.63]], "Voronoi_volume_A3": 7.4}, {"height_over_the_boundary's_plane_A": 0.8, "neighbours_A": [["Ni", 1.57], ["Ni", 1.7]], "Voronoi_volume_A3": 8.0}, {"height_over_the_boundary's_plane_A": 1.0, "neighbours_A": [["Ni", 1.6], ["Ni", 1.62]], "Voronoi_volume_A3": 8.7}], "the_guest_in_the_bulk": {"sort": "an added atom", "neighbours_A": [["Ni", 1.57], ["Ni", 1.57]], "Voronoi_volume_A3": 6.7}, "with_the_guests": {"repeat's_area_A2": 123.0, "excess_volume_A3_per_A2": 0.38, "disturbed_atoms_per_nm2": 44.7, "thickness_of_their_layer_A": 7.9, "change_in_pairs_within_2.67_A_per_nm2": {"Al–Al": 5.7, "Al–Ni": -32.5, "Ni–Ni": 16.3}, "shortest_distances_A": {"Al–Al": {"here": 2.62, "in_the_bulk": 2.86}, "Al–Ni": {"here": 2.28, "in_the_bulk": 2.48}, "Ni–Ni": {"here": 2.4, "in_the_bulk": 2.86}}, "roomiest_hole's_distance_to_its_atoms_A": {"here": 2.13, "in_the_bulk": 1.6}}, "clean": {"repeat's_area_A2": 123.0, "excess_volume_A3_per_A2": 0.29, "disturbed_atoms_per_nm2": 44.7, "thickness_of_their_layer_A": 6.8, "change_in_pairs_within_2.67_A_per_nm2": {"Al–Al": 7.3, "Al–Ni": -33.3, "Ni–Ni": 17.1}, "shortest_distances_A": {"Al–Al": {"here": 2.61, "in_the_bulk": 2.86}, "Al–Ni": {"here": 2.27, "in_the_bulk": 2.48}, "Ni–Ni": {"here": 2.38, "in_the_bulk": 2.86}}, "roomiest_hole's_distance_to_its_atoms_A": {"here": 2.08, "in_the_bulk": 1.6}}}, "structure": {"repeat_in_the_plane_A": [[8.5913, 0.0, 0.0], [-2.8638, 14.3188, 0.0]], "lower_crystal": {"fills_the_heights_below_A": -0.143, "vectors_A": [[-2.8638, 0.0, 0.0], [0.0, -14.3188, 0.0], [0.0, -4.0093, 0.5728]], "atoms_A": [["Ni", 4.296, -2.005, 0.286], ["Al", 2.864, 0.0, 0.0]]}, "atoms_between_A": [["Al", 2.862, 0.002, -0.002], ["Al", 0.0, 0.0, 0.0], ["Al", 5.729, -0.002, 0.002], ["Ni", 1.433, 12.311, 0.165], ["Ni", -1.428, 12.324, 0.17], ["Ni", 4.303, 12.3, 0.173], ["Al", -0.003, 10.303, 0.448], ["Al", 5.733, 10.299, 0.459], ["Al", 2.879, 10.293, 0.47], ["Ni", -1.429, 8.288, 0.831], ["Ni", 1.413, 8.284, 0.835], ["Ni", 4.313, 8.287, 0.846], ["Al", 2.854, 6.306, 1.165], ["Al", -0.017, 6.294, 1.166], ["Al", 5.738, 6.296, 1.188], ["Ni", 4.259, 4.318, 1.516], ["Ni", 7.174, 4.294, 1.527], ["Ni", 1.429, 4.305, 1.564], ["Al", 2.864, 2.297, 1.818], ["Al", -0.004, 2.29, 1.823], ["Al", 5.728, 2.298, 1.838], ["Ni", 4.303, 0.289, 2.055], ["Ni", 1.438, 0.3, 2.064], ["Ni", 7.167, 0.292, 2.071], ["Al", 2.873, 12.586, 2.175], ["Al", 5.756, 12.593, 2.192], ["Al", -0.002, 12.602, 2.194], ["Ni", 1.404, 10.586, 2.415], ["Ni", -1.418, 10.574, 2.431], ["Ni", 4.338, 10.554, 2.436], ["Al", 2.839, 8.592, 2.805], ["Al", -0.021, 8.588, 2.829], ["Al", 5.768, 8.569, 2.849], ["Ni", 1.382, 6.62, 3.148], ["Ni", 4.283, 6.608, 3.169], ["Ni", 7.188, 6.561, 3.238], ["Al", 5.681, 4.583, 3.448], ["Al", 0.024, 4.573, 3.547], ["Al", 2.803, 4.602, 3.578], ["Ni", 1.438, 2.537, 3.839], ["Ni", 4.243, 2.612, 3.85], ["Ni", 7.21, 2.585, 3.883], ["Al", 5.742, 0.601, 4.098], ["Al", 2.9, 0.586, 4.108], ["Al", -0.005, 0.582, 4.112], ["Ni", 4.323, 12.843, 4.132], ["Ni", 1.447, 12.888, 4.169], ["Ni", -1.395, 12.92, 4.233], ["Al", 2.856, 10.838, 4.342], ["Al", 5.81, 10.855, 4.426], ["Al", 0.004, 10.889, 4.427], ["Ni", 4.29, 8.868, 4.781], ["Ni", 1.336, 8.845, 4.855], ["Ni", -1.317, 8.862, 4.932], ["Al", 2.808, 6.941, 5.081], ["Al", 5.718, 6.936, 5.198], ["Al", -0.007, 6.764, 5.285], ["Ni", 6.995, 4.822, 5.364], ["Ni", 4.288, 4.914, 5.469], ["Al", 5.694, 2.842, 5.793], ["Al", 2.936, 2.802, 5.92], ["Al", 0.154, 2.994, 5.937], ["Al", 2.941, 13.106, 6.112], ["Ni", 1.423, 0.89, 6.124], ["Al", 5.691, 13.118, 6.17], ["Ni", 4.273, 11.085, 6.205], ["Ni", 1.52, 11.091, 6.248], ["Ni", 7.194, 0.907, 6.252], ["Al", 0.107, 13.194, 6.265], ["Ni", 4.4, 0.871, 6.267], ["Ni", -1.339, 11.234, 6.396], ["Al", 5.708, 9.148, 6.753], ["H", 7.403, 4.171, 6.789], ["Al", 2.84, 9.136, 6.791], ["Al", 2.219, 5.172, 6.917], ["Ni", 3.915, 6.958, 7.178], ["Ni", 1.247, 7.39, 7.262], ["Ni", -0.118, 5.201, 7.274], ["Ni", -1.311, 7.47, 7.316], ["H", 7.316, 2.049, 7.341], ["Al", 5.751, 5.43, 7.375], ["Al", 0.017, 9.549, 7.417], ["Ni", 1.815, 3.11, 8.136], ["H", 5.886, 3.193, 8.165], ["Al", 3.117, 11.381, 8.216], ["Ni", 5.556, 10.903, 8.242], ["Ni", 0.706, 11.985, 8.315], ["Ni", 4.544, 13.356, 8.335], ["Ni", 2.73, 0.403, 8.345], ["Al", 0.326, 1.024, 8.374], ["Al", -1.549, 12.72, 8.382], ["H", 4.303, 7.906, 8.408], ["Al", 2.197, 14.067, 8.429], ["Al", 4.14, 2.376, 8.612], ["Ni", 6.544, 1.737, 8.747], ["Al", -0.417, 3.642, 9.039], ["Al", 3.499, 4.973, 9.198], ["Ni", 1.188, 5.661, 9.243], ["Al", 2.548, 7.69, 9.35], ["Al", -1.208, 6.211, 9.357], ["Ni", 5.766, 4.209, 9.36], ["Ni", 5.067, 6.889, 9.41], ["Al", 6.33, 8.998, 9.532], ["Ni", 0.105, 8.255, 9.538], ["Ni", 3.873, 9.761, 9.888], ["Al", 1.394, 10.316, 9.919], ["Ni", -1.013, 11.038, 10.056], ["Al", 5.152, 11.841, 10.277], ["Ni", 2.712, 12.457, 10.286], ["Al", 0.358, 13.141, 10.338], ["Ni", -2.016, 13.865, 10.417], ["Al", 7.06, 0.103, 10.539], ["Al", 2.33, 1.48, 10.541], ["Ni", 4.673, 0.816, 10.557], ["Ni", -0.014, 2.044, 10.789], ["Al", 1.495, 4.045, 11.006], ["Ni", 3.883, 3.366, 11.035], ["Al", 6.23, 2.656, 11.044], ["Ni", -0.897, 4.654, 11.22], ["Ni", 2.906, 6.052, 11.291], ["Al", 5.308, 5.396, 11.357], ["Al", 0.557, 6.702, 11.404], ["Ni", 6.764, 7.394, 11.433], ["Al", 4.377, 8.047, 11.572], ["Ni", 1.999, 8.701, 11.609], ["Al", -0.433, 9.387, 11.751], ["Ni", 5.766, 10.079, 11.865], ["Al", 3.326, 10.768, 12.043], ["Ni", 0.912, 11.458, 12.094], ["Al", -1.472, 12.142, 12.214], ["Ni", 4.715, 12.818, 12.41], ["Al", 2.335, 13.464, 12.453], ["Ni", -0.035, 14.159, 12.487], ["Al", 0.464, 0.465, 12.641], ["Ni", 1.948, 2.451, 12.802], ["Ni", 6.686, 1.083, 12.822], ["Al", 4.305, 1.772, 12.837], ["Al", -0.446, 3.08, 13.019], ["Al", 3.363, 4.457, 13.172], ["Ni", 5.757, 3.769, 13.179], ["Ni", 0.963, 5.089, 13.222], ["Al", 7.19, 5.796, 13.346], ["Ni", 4.794, 6.462, 13.471], ["Al", 2.424, 7.118, 13.495], ["Ni", 0.04, 7.796, 13.55], ["Al", 6.241, 8.461, 13.675], ["Ni", 3.858, 9.121, 13.808], ["Al", 1.462, 9.796, 13.865], ["Ni", -0.937, 10.487, 13.95], ["Al", 5.259, 11.136, 14.124], ["Ni", 2.857, 11.808, 14.258], ["Al", 0.47, 12.496, 14.319], ["Ni", -1.921, 13.15, 14.45], ["Al", 4.291, 13.799, 14.609], ["Ni", 4.779, 0.167, 14.657], ["Al", 2.393, 0.835, 14.707], ["Ni", 0.009, 1.479, 14.837], ["Al", 6.217, 2.156, 14.97], ["Ni", 3.845, 2.84, 15.002], ["Al", 1.457, 3.48, 15.039], ["Ni", 7.655, 4.169, 15.174]], "upper_crystal": {"fills_the_heights_above_A": 15.221, "vectors_A": [[-8.5913, 0.0, 0.0], [2.8638, -14.3188, 0.0], [3.8184, 1.3364, 0.1909]], "atoms_A": [["Ni", -0.937, 4.169, 15.174], ["Al", -3.323, 4.838, 15.269]]}}, "notes_on_the_results": {"doubts": ["In r²SCAN, PBEsol and LAK: a crystal's potential in the slab strays from its bulk's by over 0.15 eV somewhere, so the slab may be too short."]}, "run_times": ["search for the boundary's low forms, on the learned potentials NEP89, PET-MAD-XS and PET-MAD, 5 runs: 7,934 to 8,064 s each on 32 vCPUs (AMD EPYC).", "anneals by molecular dynamics, and relaxations with a learned potential, and not DFT (318 atoms): 765 s on one shared H100.", "r²SCAN relaxation of a form of the boundary, in our DFT code, 12 runs (318 atoms): 221 to 721 s each on 16 vCPUs (AMD EPYC, Intel Xeon, Intel Xeon 6975P-C).", "r²SCAN single points of the grains' perfect crystals, in our DFT code, 2 runs (2 atoms): 10 to 21 s each on one H200.", "r²SCAN relaxation of a form of the boundary, in our DFT code, 8 runs (318 atoms): 15 to 33 s each on one H100.", "r²SCAN relaxation of the clean boundary, in our DFT code (310 atoms): 15 s on one H200.", "relaxations of the guest in the perfect crystal's holes, on the learned potential PET-MAD (145 atoms): 82 s on 32 vCPUs (AMD EPYC).", "r²SCAN relaxation of the guest in the perfect crystal, in our DFT code (145 atoms): 137 s on 16 vCPUs (Intel Xeon 6975P-C).", "r²SCAN single point of the perfect supercell, in our DFT code, 2 runs (144 atoms): 7 to 56 s each on one H200.", "r²SCAN single point of the guest in the perfect crystal, in our DFT code (145 atoms): 66 s on one H100.", "PBEsol relaxation of the bulk, in our DFT code (2 atoms): 6 s on 16 vCPUs (AMD EPYC).", "PBEsol single point of the guest in the perfect crystal, in our DFT code (145 atoms): 35 s on one H100.", "PBEsol single point of the perfect supercell, in our DFT code (144 atoms): 54 s on one H200.", "RPBE relaxation of the bulk, in our DFT code (2 atoms): 6 s on 16 vCPUs (AMD EPYC).", "RPBE single point of the guest in the perfect crystal, in our DFT code (145 atoms): 35 s on one H100.", "RPBE single point of the perfect supercell, in our DFT code (144 atoms): 29 s on one H200.", "r²SCAN single point of the bicrystal with its guests, in our DFT code (318 atoms): 93 s on one H100.", "PBEsol single point of the bicrystal with its guests, in our DFT code (318 atoms): 35 s on one H100.", "PBEsol single points of the grains' perfect crystals, in our DFT code (2 atoms): 18 s on one H200.", "RPBE single point of the bicrystal with its guests, in our DFT code (318 atoms): 37 s on one H100.", "RPBE single points of the grains' perfect crystals, in our DFT code (2 atoms): 11 s on one H200.", "r²SCAN single point of the bicrystal, in our DFT code (310 atoms): 71 s on one H200.", "PBEsol single point of the bicrystal, in our DFT code (310 atoms): 29 s on one H200.", "RPBE single point of the bicrystal, in our DFT code (310 atoms): 30 s on one H200.", "r²SCAN transmission in our DFT code (474 atoms): 411 s on one H100.", "PBEsol transmission in our DFT code (474 atoms): 339 s on one H100.", "LAK transmission in our DFT code (474 atoms): 786 s on one H100.", "r²SCAN transmission in our DFT code (470 atoms): 350 s on one H200.", "PBEsol transmission in our DFT code (470 atoms): 267 s on one H200.", "LAK transmission in our DFT code (470 atoms): 378 s on one H200.", "r²SCAN relaxation of the boundary with its guests taken out again, in our DFT code (310 atoms): 20 s on one H100."]}